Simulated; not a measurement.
{"formula": "RbZn4As2P", "space_group": "P4/mmm", "property": "refractive index and optical absorption", "method": {"name": "r²SCAN by independent particles, moved to HSE06's gap, without excitons, local fields, phonons or spin–orbit coupling", "program": "dft", "known_error": "In our tests on 54 crystals with direct gaps over 1.2 eV, it missed the refractive index measured below the gap by 3% on average, while Abbe numbers were about a quarter too high, and absorption near the edge was often only half the measured."}, "caution": "Some of these results are doubtful; see the notes after them.", "structure": {"cell": {"a": 4.107, "c": 10.291}, "sites": [["Rb", "1a", 0, 0, 0], ["Zn", "4i", 0, 0.5, 0.3485], ["As", "2h", 0.5, 0.5, 0.2138], ["P", "1b", 0, 0, 0.5]], "relaxed_in": "r²SCAN", "starting_structure": "a calculated one, made by putting other elements into a structure from the Materials Project or the Crystallography Open Database and relaxing it with the learned potential PET-OMat"}, "values": {"refractive_index_at_long_wavelengths": 3.09, "electronic_permittivity": 9.55, "refractive_index_at_589_nm": 3.54, "refractive_index_at_589_nm_by_polarisation": {"across c": 3.59, "along c": 3.44}, "birefringence_at_long_wavelengths": 0.128, "birefringence_at_589_nm": 0.154, "abbe_number": null, "onset_of_direct_absorption_at_1_per_μm_eV": 1.86, "onset_above_band_gap_eV": 1.26, "onset_of_direct_absorption_at_10_per_μm_eV": 2.81, "direct_absorption_at_589_nm_per_μm": 2.5, "efficiency_of_an_ideal_solar_cell_0.5_μm_thick_by_direct_absorption_percent": 7.5}, "ground_state": {"method": "r²SCAN", "program": "dft", "energy_above_hull_meV_per_atom": 0, "magnetic_order": "none"}, "notes_on_the_results": {"notes": ["Every transition is moved up by 0.44 eV, which makes the least direct gap 0.59 eV, as in HSE06. That is also its band gap.", "The transition across r²SCAN's least direct gap, at Γ, is weak: its Kane energy 2|p|²/m is 0.01 eV, as a mean over polarisations (0.02 across c and 0.00 along c). That is summed over the 2 transitions within about 0.03 eV of the lowest. The first transition at that point whose mean Kane energy is 1 eV or more lies 1.21 eV higher.", "Direct absorption that is under 1 per μm, but can still matter in a thick piece, begins at the least direct gap of 0.59 eV.", "Some polarisation reaches 1 per μm at 1.83 eV, and at 1.94 eV all of them do, a spread of 0.11 eV. By axis, it is first reached at 1.83 eV across c and 1.94 eV along c.", "Up to 8 eV, the mean ε₂, smoothed by 0.1 eV, has a peak of 20 at 4.8 eV.", "Light of 589 nm lies above the direct gap, so the index there is the real part of a complex one, which we haven't tested and which can change fast with the wavelength. The mean index rises by 0.3554 from 656 to 486 nm, for an Abbe number of 7.2, which doesn't count, since the crystal absorbs at or near those wavelengths.", "Sunlight (AM1.5G) offers 62.5 mA/cm² above the band gap of 0.59 eV, of which a film 500 nm thick on a mirror, with no reflection at its front, absorbs 26.6. With only the radiative loss of a perfect absorber with that gap, a film's efficiency would be 7.5%. That is as uncertain as the absorption near the edge.", "The shift exceeds the gap that it corrects, so the strength of the absorption near the edge is uncertain.", "Spin–orbit coupling, which is left out, narrows the least direct gap by 0.07 eV, and may move the onsets by as much.", "The onsets share the error of HSE06's gap. In our tests on 27 semiconductors to which it gave under 1 eV, HSE06 missed the measured gap by 0.2 eV on average.", "The remaining notes are on the crystal's structure and ground state.", "In r²SCAN, a gap as narrow as this crystal's is often half the real one, or less."]}, "run_times": {"this_property": ["HSE06 single point with band energies, 6 runs (8 atoms, 147 k-points): from 13 s to 36 s (both of those: bands at 6 k-points) on 16 vCPUs, summing to 2.0 min.", "r²SCAN single point with independent-particle optics (8 atoms, 196 k-points, 98-point k-mesh for the optics, 80 bands, k·p interpolation between the k-points): 55 s on 4 vCPUs (Intel Xeon).", "r²SCAN single point with independent-particle optics (8 atoms, 196 k-points, 1 k-point for the optics, 11 empty bands): 21 s on 4 vCPUs (Intel Xeon).", "Together these used 38 vCPU-minutes."]}}